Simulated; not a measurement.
{"series": "Ions by the loss of SiH3 from Ir(SiH3)(CO)ₙ, in the gas", "what_changes": "the number of CO ligands, n", "about": "These values are gathered from the members' own records, and the series may have further members that aren't given here. A pair of members is compared in the methods that have both. The methods disagree on it if two put it in opposite orders, each by more than any stated margin, and it's otherwise too close to tell if one is within that margin. Signs are counted likewise. A percentage is null where the mean size is within the margin. Agreement between methods doesn't show that they're right.", "quantities": [{"quantity": "the threshold at 0 K of dissociative attachment, with the electron on what is lost, in eV", "methods_and_checks": ["A threshold is the least energy that an electron has to bring for the parts at rest, with no barrier or resonance calculated, and a negative one means that the step gives out energy. Single points in PySCF, in a triple-zeta basis with diffuse functions (quadruple zeta for CCSD(T)), on ωB97X-D3(BJ) structures, with a shared spin–orbit shift and, unless the value is vertical, zero-point energy. A member may never have been made. Each ion has the lowest form that any start reached. Other isomers weren't searched for, and may lie lower. Thresholds of attachment aren't checked against measurements."], "members": [{"member": "e⁻ + Ir(SiH3) → Ir + SiH3⁻", "ωB97M-V": 1.59, "PBE0-D3(BJ)": 1.71, "r²SCAN-D4": 1.87, "B2GP-PLYP-D3(BJ)": 1.89, "CCSD(T)": 1.71}, {"member": "e⁻ + Ir(SiH3)(CO) → Ir(CO) + SiH3⁻", "note": "The spin–orbit shift, which is only rough for a transition metal's ions, is 0.32 eV for this value.", "ωB97M-V": 1.27, "PBE0-D3(BJ)": 1.5, "r²SCAN-D4": 1.58, "B2GP-PLYP-D3(BJ)": 1.78, "CCSD(T)": 1.54}, {"member": "e⁻ + Ir(SiH3)(CO)2 → Ir(CO)2 + SiH3⁻", "ωB97M-V": 1.25, "PBE0-D3(BJ)": 1.49, "r²SCAN-D4": 1.59, "B2GP-PLYP-D3(BJ)": 1.78, "CCSD(T)": 1.54}, {"member": "e⁻ + Ir(SiH3)(CO)3 → Ir(CO)3 + SiH3⁻", "ωB97M-V": 1.79, "PBE0-D3(BJ)": 1.76, "r²SCAN-D4": 1.68, "B2GP-PLYP-D3(BJ)": 2.0, "CCSD(T)": 1.82}, {"member": "e⁻ + Ir(SiH3)(CO)4 → Ir(CO)4 + SiH3⁻", "ωB97M-V": 1.58, "PBE0-D3(BJ)": 1.5, "r²SCAN-D4": 1.45, "B2GP-PLYP-D3(BJ)": 1.86}], "agreement": {"margin": 0.05, "all methods": {"on_each_member's_sign": {"agree": 5, "disagree": 0}, "on_each_pair's_order": {"agree": 5, "disagree": 3, "too_close_to_tell": 2}}, "PBE0-D3(BJ) against ωB97M-V": {"on_each_member's_sign": {"agree": 5, "disagree": 0}, "on_each_pair's_order": {"agree": 5, "disagree": 0, "too_close_to_tell": 5}, "mean_difference": 0.096, "mean_absolute_difference_as_percent_of_the_mean_size": 9.4, "mean_absolute_difference_in_changes_between_members_as_percent_of_their_mean_size": 64.3}, "r²SCAN-D4 against ωB97M-V": {"on_each_member's_sign": {"agree": 5, "disagree": 0}, "on_each_pair's_order": {"agree": 5, "disagree": 3, "too_close_to_tell": 2}, "mean_difference": 0.138, "mean_absolute_difference_as_percent_of_the_mean_size": 15.6, "mean_absolute_difference_in_changes_between_members_as_percent_of_their_mean_size": 97.1}, "B2GP-PLYP-D3(BJ) against ωB97M-V": {"on_each_member's_sign": {"agree": 5, "disagree": 0}, "on_each_pair's_order": {"agree": 8, "disagree": 0, "too_close_to_tell": 2}, "mean_difference": 0.366, "mean_absolute_difference_as_percent_of_the_mean_size": 24.5, "mean_absolute_difference_in_changes_between_members_as_percent_of_their_mean_size": 62.1}, "CCSD(T) against ωB97M-V": {"on_each_member's_sign": {"agree": 4, "disagree": 0}, "on_each_pair's_order": {"agree": 5, "disagree": 0, "too_close_to_tell": 1}, "mean_difference": 0.177, "mean_absolute_difference_as_percent_of_the_mean_size": 12.0, "mean_absolute_difference_in_changes_between_members_as_percent_of_their_mean_size": 47.9}}}, {"quantity": "the threshold at 0 K of dissociative ionisation, in eV", "methods_and_checks": ["A threshold is the least energy that an electron has to bring for the parts at rest, with no barrier or resonance calculated, and a negative one means that the step gives out energy. Single points in PySCF, in a triple-zeta basis with diffuse functions (quadruple zeta for CCSD(T)), on ωB97X-D3(BJ) structures, with a shared spin–orbit shift and, unless the value is vertical, zero-point energy. A member may never have been made. Each ion has the lowest form that any start reached. Other isomers weren't searched for, and may lie lower. The check that follows covers only the members that are marked as within it. On 16 measured thresholds of dissociative ionisation (of halomethanes, three hydrides and three carbonyls), ωB97M-V is off by a mean of 0.25 eV (2.1%), which passes the limit of 3% that was set beforehand, as do its trends."], "members": [{"member": "e⁻ + Ir(SiH3) → Ir⁺ + SiH3 + 2 e⁻", "note": "The methods disagree on the spin of Ir⁺: the triplet is lower in ωB97M-V, by up to 0.13 eV. The relaxed Ir⁺ is taken as the quintet in every method.", "ωB97M-V": 11.9, "PBE0-D3(BJ)": 11.88, "r²SCAN-D4": 11.98, "B2GP-PLYP-D3(BJ)": 11.94, "CCSD(T)": 11.76}, {"member": "e⁻ + Ir(SiH3)(CO) → Ir(CO)⁺ + SiH3 + 2 e⁻", "note": "ωB97M-V is 0.47 eV from CCSD(T) for this value, so the main value is unsure. The spin–orbit shift, which is only rough for a transition metal's ions, is 0.35 eV for this value.", "ωB97M-V": 11.12, "PBE0-D3(BJ)": 11.38, "r²SCAN-D4": 11.58, "B2GP-PLYP-D3(BJ)": 11.78, "CCSD(T)": 11.6}, {"member": "e⁻ + Ir(SiH3)(CO)2 → Ir(CO)2⁺ + SiH3 + 2 e⁻", "note": "The triplet of Ir(CO)2⁺ lies too close to its singlet to be sure of its spin.", "ωB97M-V": 11.18, "PBE0-D3(BJ)": 11.26, "r²SCAN-D4": 11.37, "B2GP-PLYP-D3(BJ)": 11.55, "CCSD(T)": 11.35}, {"member": "e⁻ + Ir(SiH3)(CO)3 → Ir(CO)3⁺ + SiH3 + 2 e⁻", "ωB97M-V": 10.77, "PBE0-D3(BJ)": 10.85, "r²SCAN-D4": 10.9, "B2GP-PLYP-D3(BJ)": 10.99, "CCSD(T)": 10.79}, {"member": "e⁻ + Ir(SiH3)(CO)4 → Ir(CO)4⁺ + SiH3 + 2 e⁻", "ωB97M-V": 9.7, "PBE0-D3(BJ)": 9.81, "r²SCAN-D4": 9.92, "B2GP-PLYP-D3(BJ)": 9.93}], "agreement": {"margin": 0.05, "all methods": {"on_each_member's_sign": {"agree": 5, "disagree": 0}, "on_each_pair's_order": {"agree": 9, "disagree": 1}}, "PBE0-D3(BJ) against ωB97M-V": {"on_each_member's_sign": {"agree": 5, "disagree": 0}, "on_each_pair's_order": {"agree": 9, "disagree": 1}, "mean_difference": 0.102, "mean_absolute_difference_as_percent_of_the_mean_size": 1.0, "mean_absolute_difference_in_changes_between_members_as_percent_of_their_mean_size": 12.3}, "r²SCAN-D4 against ωB97M-V": {"on_each_member's_sign": {"agree": 5, "disagree": 0}, "on_each_pair's_order": {"agree": 9, "disagree": 1}, "mean_difference": 0.216, "mean_absolute_difference_as_percent_of_the_mean_size": 2.0, "mean_absolute_difference_in_changes_between_members_as_percent_of_their_mean_size": 17.7}, "B2GP-PLYP-D3(BJ) against ωB97M-V": {"on_each_member's_sign": {"agree": 5, "disagree": 0}, "on_each_pair's_order": {"agree": 9, "disagree": 1}, "mean_difference": 0.304, "mean_absolute_difference_as_percent_of_the_mean_size": 2.8, "mean_absolute_difference_in_changes_between_members_as_percent_of_their_mean_size": 28.9}, "CCSD(T) against ωB97M-V": {"on_each_member's_sign": {"agree": 4, "disagree": 0}, "on_each_pair's_order": {"agree": 5, "disagree": 1}, "mean_difference": 0.132, "mean_absolute_difference_as_percent_of_the_mean_size": 1.8, "mean_absolute_difference_in_changes_between_members_as_percent_of_their_mean_size": 58.3}}}, {"quantity": "the threshold at 0 K of dissociative attachment, with the electron on what remains, in eV", "methods_and_checks": ["A threshold is the least energy that an electron has to bring for the parts at rest, with no barrier or resonance calculated, and a negative one means that the step gives out energy. Single points in PySCF, in a triple-zeta basis with diffuse functions (quadruple zeta for CCSD(T)), on ωB97X-D3(BJ) structures, with a shared spin–orbit shift and, unless the value is vertical, zero-point energy. A member may never have been made. Each ion has the lowest form that any start reached. Other isomers weren't searched for, and may lie lower. Thresholds of attachment aren't checked against measurements."], "members": [{"member": "e⁻ + Ir(SiH3) → Ir⁻ + SiH3", "ωB97M-V": 1.64, "PBE0-D3(BJ)": 1.61, "r²SCAN-D4": 1.55, "B2GP-PLYP-D3(BJ)": 1.63, "CCSD(T)": 1.43}, {"member": "e⁻ + Ir(SiH3)(CO) → Ir(CO)⁻ + SiH3", "ωB97M-V": 1.82, "PBE0-D3(BJ)": 1.63, "r²SCAN-D4": 1.57, "B2GP-PLYP-D3(BJ)": 1.54, "CCSD(T)": 1.48}, {"member": "e⁻ + Ir(SiH3)(CO)2 → Ir(CO)2⁻ + SiH3", "ωB97M-V": 1.08, "PBE0-D3(BJ)": 0.77, "r²SCAN-D4": 0.61, "B2GP-PLYP-D3(BJ)": 0.65, "CCSD(T)": 0.76}, {"member": "e⁻ + Ir(SiH3)(CO)3 → Ir(CO)3⁻ + SiH3", "ωB97M-V": 0.8, "PBE0-D3(BJ)": 0.49, "r²SCAN-D4": 0.23, "B2GP-PLYP-D3(BJ)": 0.46, "CCSD(T)": 0.59}, {"member": "e⁻ + Ir(SiH3)(CO)4 → Ir(CO)4⁻ + SiH3", "ωB97M-V": 0.22, "PBE0-D3(BJ)": -0.09, "r²SCAN-D4": -0.33, "B2GP-PLYP-D3(BJ)": -0.06}], "agreement": {"margin": 0.05, "all methods": {"on_each_member's_sign": {"agree": 4, "disagree": 1}, "on_each_pair's_order": {"agree": 9, "disagree": 1}}, "PBE0-D3(BJ) against ωB97M-V": {"on_each_member's_sign": {"agree": 4, "disagree": 1}, "on_each_pair's_order": {"agree": 9, "disagree": 0, "too_close_to_tell": 1}, "mean_difference": -0.23, "mean_absolute_difference_as_percent_of_the_mean_size": 20.7, "mean_absolute_difference_in_changes_between_members_as_percent_of_their_mean_size": 16.8}, "r²SCAN-D4 against ωB97M-V": {"on_each_member's_sign": {"agree": 4, "disagree": 1}, "on_each_pair's_order": {"agree": 9, "disagree": 0, "too_close_to_tell": 1}, "mean_difference": -0.386, "mean_absolute_difference_as_percent_of_the_mean_size": 34.7, "mean_absolute_difference_in_changes_between_members_as_percent_of_their_mean_size": 31.2}, "B2GP-PLYP-D3(BJ) against ωB97M-V": {"on_each_member's_sign": {"agree": 4, "disagree": 1}, "on_each_pair's_order": {"agree": 9, "disagree": 1}, "mean_difference": -0.268, "mean_absolute_difference_as_percent_of_the_mean_size": 24.1, "mean_absolute_difference_in_changes_between_members_as_percent_of_their_mean_size": 22.3}, "CCSD(T) against ωB97M-V": {"on_each_member's_sign": {"agree": 4, "disagree": 0}, "on_each_pair's_order": {"agree": 5, "disagree": 0, "too_close_to_tell": 1}, "mean_difference": -0.27, "mean_absolute_difference_as_percent_of_the_mean_size": 20.2, "mean_absolute_difference_in_changes_between_members_as_percent_of_their_mean_size": 13.8}}}]}